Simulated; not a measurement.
{"formula": "SrCuMnSe3", "space_group": "P2_1/m", "property": "relaxed structure and formation energy", "method": {"name": "r²SCAN", "program": "dft", "known_error": "On magnetic metals in our tests, it missed measured formation enthalpies by 0.08 eV per atom and volumes by 2% on average. Its competing phases and elements may have used any of our builds. Put on one zero, their energies agreed within 0.13 meV per atom in nine of ten, but about one magnetic run in fifty ended in another state."}, "notes": ["A learned potential took the relaxation's first steps, and DFT finished it. No distortion of lower symmetry was looked for, except any that an order of spins or orbitals brings, so the crystal may be unstable against one.", "The hull is built from a list of measured and predicted phases of these elements, in the same method. Most of those were relaxed by a learned potential and then loosely by DFT, which in a few left the potential's cell as it was.", "In our tests the cohesive energies of 22 transition metals missed by 0.4 eV per atom on average, and a compound carries its elements' errors in proportion.", "The states at the Fermi level are averaged over about 0.1 eV.", "A label such as Se1 counts that element's sites, in the structure's order.", "Our list of phases has no other structure of this formula, so none was compared.", "Without a U, r²SCAN can turn an insulating sulfide or selenide with moments into a metal, as r²SCAN did GaV₄S₈ in our tests, though most such metals had no gap in HSE06 either.", "r²SCAN can give a metal moments that are too large, or that the real one lacks, and can choose the wrong order."], "structure": {"cell": {"a": 8.114, "b": 3.979, "c": 8.784, "beta": 106.17}, "sites": [["Sr", "2e", 0.1993, 0.25, 0.243], ["Cu", "2e", 0.0773, 0.25, 0.5842], ["Mn", "2e", 0.6746, 0.25, 0.1519], ["Se", "2e", 0.1091, 0.25, 0.8681], ["Se", "2e", 0.551, 0.25, 0.8512], ["Se", "2e", 0.7608, 0.25, 0.4588]], "relaxed_in": "r²SCAN", "before_relaxation": {"source": "a calculated one from the Alexandria database", "space_group": "P2_1/m", "cell": {"a": 8.024, "b": 3.988, "c": 8.849, "beta": 106.64}, "sites": [["Sr", "2e", 0.2048, 0.25, 0.2501], ["Cu", "2e", 0.0803, 0.25, 0.5889], ["Mn", "2e", 0.6795, 0.25, 0.1565], ["Se", "2e", 0.1093, 0.25, 0.8713], ["Se", "2e", 0.5495, 0.25, 0.858], ["Se", "2e", 0.7532, 0.25, 0.4571]]}}, "values": {"formation_energy_eV_per_atom": -1.115, "energy_above_hull_meV_per_atom": 64, "cohesive_energy_eV_per_atom": 3.86, "band_gap_eV": 0.0, "states_at_fermi_level_per_eV_per_atom": 0.47, "unenhanced_sommerfeld_coefficient_mJ_per_K2_per_mol_of_atoms": 1.1, "density_g_per_cm3": 5.4, "volume_Å3_per_atom": 22.7, "magnetic_order": "ferromagnetic", "kind_of_order_is_decided_in_this_method": true, "net_moment_μB_per_formula_unit": 4.02, "dimensions_of_bonding": 3, "is_polar": false, "nearest_neighbours_Å": {"Cu–Se": 2.43, "Mn–Se": 2.55, "Sr–Se": 3.11}, "neighbours": {"Sr": "7 Se at 3.11 to 3.23 Å", "Cu": "4 Se (1 at 2.43, 2 at 2.47 and 1 at 2.50 Å) and 2 Cu at 2.59 Å [CuSe₄ tetrahedron, angles 104 to 117°]", "Mn": "6 Se at 2.55 to 2.70 Å [MnSe₆ octahedron, angles 85 to 95°]", "Se1": "1 Cu at 2.43 Å, 2 Mn at 2.69 Å and 3 Sr (2 at 3.13 and 1 at 3.17 Å)", "Se2": "3 Mn (1 at 2.55 and 2 at 2.70 Å) and 2 Sr at 3.11 Å", "Se3": "3 Cu (2 at 2.47 and 1 at 2.50 Å), 1 Mn at 2.59 Å and 2 Sr at 3.23 Å"}, "shortest_distances_of_other_pairs_Å": {"Cu–Mn": 3.28, "Sr–Cu": 3.41, "Mn–Mn": 3.86, "Sr–Sr": 3.98}, "lowest_mixture_of_other_formulas": [{"formula": "SrSe", "space_group": "Fm-3m", "share_of_atoms": 0.333, "formation_energy_eV_per_atom": -2.376, "structure_is_from": "the Materials Project"}, {"formula": "CuMn2Se4", "space_group": "Fd-3m", "share_of_atoms": 0.292, "formation_energy_eV_per_atom": -0.651, "structure_is_by_analogy": true}, {"formula": "Cu3Se2", "space_group": "P-42_1m", "share_of_atoms": 0.208, "formation_energy_eV_per_atom": -0.191, "structure_is_from": "the Materials Project"}, {"formula": "MnSe", "space_group": "F-43m", "share_of_atoms": 0.167, "formation_energy_eV_per_atom": -0.94, "structure_is_from": "the Materials Project"}], "energy_above_that_mixture_meV_per_atom": 64}, "notes_on_the_results": {"notes": ["Through its 7 Se, Sr shares faces with 2 Sr, edges with 2 Sr, 3 Cu and 4 Mn, and corners with 3 Cu and 6 Mn. Through its 4 Se, Cu shares edges with 3 Sr, 2 Cu and 2 Mn, and corners with 3 Sr, 2 Cu (Cu–Se–Cu 107°) and 1 Mn. Through its 6 Se, Mn shares edges with 4 Sr, 2 Cu and 4 Mn, and corners with 6 Sr and 1 Cu.", "The formation energy is relative to fcc Sr (ferromagnetic in r²SCAN, unlike the real metal; the moments lower that metal by about 8 meV per Sr atom), fcc Cu, antiferromagnetic δ-Mn (lower in r²SCAN than its usual form) and trigonal Se.", "The MnSe in the mixture lies 40 meV per atom below its usual form, which is in space group Fm-3m (COD 1541251)."]}, "run_times": {"relaxation_and_ground_state": ["The learned potential PET-OMat, first guess at the structure, which DFT may not use (12 atoms): 12 s on 4 vCPUs (AMD EPYC).", "r²SCAN single point (12 atoms, 36 k-points, spin-polarised): 18 s on 4 vCPUs (AMD EPYC).", "r²SCAN single point, 16 runs (spin-polarised): from 12 s (12 atoms, 180 k-points, light settings) to 1.7 min (48 atoms, 90 k-points) on 16 vCPUs (AMD EPYC), summing to 9.2 min.", "r²SCAN relaxation, 3 runs (spin-polarised): from 32 s (12 atoms, 150 k-points, 7 steps) to 3.0 min (48 atoms, 90 k-points, 5 steps) on 16 vCPUs (AMD EPYC), summing to 4.2 min.", "r²SCAN single point with band energies, 2 runs (12 atoms, 360 k-points, spin-polarised): 32 s (bands at 30 k-points) and 51 s (bands at 242 k-points) on 16 vCPUs (AMD EPYC).", "Together these used 4.0 vCPU-hours."]}}